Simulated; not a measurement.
{"material": "amorphous SiO₂/largely crystalline HfO₂ with an oxide layer of Nb, at 10.9×10¹⁴ cations/cm²", "family": "thinner and thicker dipole layers between amorphous silica and largely crystalline hafnia", "design": {"dopant": "Nb", "codopant": null, "share": 50, "cations": 12}, "added_cations_1e14_per_cm2": {"Nb": 10.88}, "method": "Learned potentials made this structure. NEP89 quenched the two films, and PET-MAD relaxed them, and then, with every mass set to 25 u, melted the middle of the stack at 5000 K, held it at 3200 K for 4.5 ps, cooled it to 1400 K in 9 ps and then to 100 K, and relaxed it. r²SCAN at 500 eV (PAW, Γ point, dipole correction) then relaxed it for up to 12 steps, towards 0.12 eV/Å. Atoms tagged 0 stayed where the potentials put them, and those tagged 2 moved as one body. The undoped stacks' and crystalline oxides' values were calculated beforehand in the DFT code, with the same PAW files. A threshold shift is the vacuum step of a blank, which is the same stack with a layer of HfO₂, less this stack's. The blank's layer has as many cations as this one. What HSE06 adds to the blank is taken from a blank with eight. No cell was tested for whether bonds still join the silica to the hafnia.", "check_against_measurements": "At this dose the method failed its check. With La, Al and Y, mean shifts from the blank were 0.37 V off, where predicting no shift gives 0.29, though the three came out in the measured order. From the stack with no layer, which wasn't the check's zero, they were 0.20 V off. The measured values were interpolated or scaled from other doses, and the other elements and quantities are unchecked at this one. No measured shift was compared for Nb.", "limits": "There is no silicon channel, gate metal or fixed charge, and the layer was put at the interface by hand. The potentials have no explicit long-range electrostatics. PET-MAD's energies favour large dipoles more than r²SCAN's do, so it probably exaggerates differences between layers. The slab's free faces can set its gap. The melt's height is fixed by an assumed volume for each oxide, which the added thickness mostly repeats.", "note": "This is one small glass. Its step scatters from glass to glass by 0.6 to 1.2 V, depending on the layer, so only the mean of many is a prediction. A state's shares are as the DFT code divides it among the atoms, and another division would give other shares.", "zero_of_the_shifts": "The blank only adds HfO₂ to HfO₂, which should shift nothing, yet its vacuum step lies 0.41 ± 0.05 V from that of the stack with no layer, for an unknown cause. So the zero of these shifts is unsure by about that much, and those from the blank were mostly more negative than the measured ones.", "threshold_shift_of_all_cells_V": {"mean": -0.447, "standard_error": 0.063, "cells": 127, "mean_from_the_stack_with_no_layer": -0.03}, "r2SCAN": {"vacuum_step_hafnia_less_silica_eV": -0.776, "slab_gap_eV": 2.909, "highest_filled_state_shares": {"Si": 0.0, "O": 0.95, "Hf": 0.05, "Nb": 0.0}, "lowest_empty_state_shares": {"Si": 0.0, "O": 0.3, "Hf": 0.01, "Nb": 0.68}, "threshold_shift_V": -0.944, "largest_force_left_eV_per_angstrom": 0.085, "dopants": {"Nb": {"effective_coordination_number": 4.98, "oxygen_bond_angstrom": 1.933, "share_of_its_oxygens_on_Si": 0.26, "share_of_its_oxygens_on_Hf": 0.31}}, "Si_O_Si_bridges": 42, "oxygens_on_one_Si": 12, "O_O_bonds": 0}, "structure_from_the_learned_potentials": {"cell_angstrom": [10.5, 10.5, 32.0], "elements": "Si O O Si Si O O O O Si O O O Si O Si O Si O O O O Si O Si Si Si Si O O Si O O O Si Si Si Si O O O O Si O O O Si O O O O O O O O Si O O O O O O O O O Si O Si O Si O Si O O O Hf O O Hf O Hf Hf Hf O O Hf Hf O Hf O O O Hf O Hf O O O O O Hf Hf O O Hf O Hf O O O O O O Hf Hf O O Hf O O O O O Hf O Hf O O O Hf O Hf O O O Hf Hf O O Hf O O O O O O O O Nb Nb O O O O Nb Nb O O O O O O O Nb Nb Nb Nb O O O O Nb O O O O Nb O O O O Nb O O Nb O", "tags": "011110101110101011011100011100110011010010000101001111111101111000100001212211212121211222211211112122212211112111122122121122222212211212112121111111111111111111111111111111111111111111", "positions_angstrom": [[6.169, 8.598, 8.748], [0.795, 0.185, 11.82], [9.653, 3.078, 10.113], [9.992, 10.058, 11.092], [10.042, 5.85, 12.72], [3.147, 6.063, 6.989], [3.145, 5.722, 11.108], [7.966, 6.501, 6.245], [5.514, 8.22, 10.23], [8.267, 8.124, 12.304], [6.338, 3.623, 14.008], [3.481, 0.656, 8.408], [8.141, 2.227, 12.229], [1.668, 5.991, 7.679], [6.721, 8.268, 12.72], [1.436, 3.488, 6.38], [1.756, 8.514, 13.921], [1.376, 1.494, 12.638], [7.749, 8.847, 8.939], [10.487, 5.415, 14.213], [4.912, 1.257, 10.428], [2.207, 8.251, 11.324], [9.06, 3.06, 6.725], [9.16, 4.525, 7.37], [2.323, 1.757, 8.596], [9.399, 3.145, 11.726], [4.383, 5.114, 11.913], [1.938, 6.735, 10.778], [2.502, 4.258, 5.367], [5.231, 5.897, 5.589], [8.905, 7.936, 9.572], [9.104, 4.674, 12.126], [0.892, 1.212, 9.118], [1.892, 6.64, 9.159], [5.54, 7.638, 11.768], [9.841, 6.181, 15.516], [6.396, 6.218, 6.733], [2.877, 8.727, 12.755], [6.425, 4.864, 7.67], [9.197, 1.808, 7.759], [9.247, 7.203, 13.159], [5.918, 7.503, 7.588], [6.14, 3.351, 7.093], [2.119, 2.193, 7.044], [5.834, 2.175, 8.162], [2.962, 2.874, 9.578], [3.899, 4.96, 6.016], [4.233, 7.826, 12.703], [10.445, 3.09, 5.785], [4.702, 3.563, 6.344], [0.603, 6.647, 18.458], [2.767, 2.025, 11.983], [0.642, 6.164, 11.579], [5.1, 5.011, 19.122], [5.698, 6.023, 11.696], [3.855, 2.426, 10.873], [4.764, 3.651, 11.355], [9.172, 0.602, 10.169], [7.493, 2.953, 6.21], [6.205, 2.556, 19.306], [8.236, 7.316, 10.898], [10.211, 8.784, 10.074], [0.235, 2.634, 12.497], [9.209, 6.753, 8.576], [0.376, 6.528, 6.758], [5.028, 0.92, 8.827], [8.931, 9.598, 12.239], [9.854, 1.72, 9.241], [5.696, 10.062, 8.327], [9.309, 6.097, 7.128], [1.32, 4.409, 7.739], [1.98, 7.254, 19.052], [7.359, 10.149, 24.816], [1.847, 6.539, 22.44], [2.106, 2.413, 26.581], [5.61, 3.785, 25.106], [3.741, 3.481, 20.921], [7.433, 0.661, 20.784], [3.861, 6.368, 26.209], [2.127, 3.567, 22.992], [2.109, 3.783, 25.108], [5.62, 4.462, 21.015], [9.108, 9.035, 25.108], [8.684, 8.991, 18.05], [5.612, 5.223, 26.632], [9.021, 4.686, 21.378], [0.264, 7.911, 22.209], [7.358, 7.623, 24.624], [0.361, 6.37, 26.209], [0.356, 7.622, 24.624], [9.109, 7.664, 26.582], [1.756, 1.183, 14.18], [3.715, 7.567, 22.555], [5.611, 10.473, 26.631], [5.715, 9.992, 21.12], [0.444, 0.069, 20.794], [7.438, 3.349, 21.056], [5.725, 0.828, 22.767], [2.106, 7.663, 26.584], [2.056, 8.965, 22.856], [2.108, 9.034, 25.11], [7.361, 6.37, 26.208], [3.854, 7.622, 24.625], [5.562, 0.923, 13.871], [0.359, 1.12, 26.206], [0.359, 10.147, 24.818], [2.482, 10.174, 20.949], [9.426, 6.38, 22.406], [8.811, 5.743, 19.519], [0.441, 4.686, 20.649], [0.355, 2.371, 24.622], [10.07, 10.198, 15.559], [4.15, 0.823, 20.921], [0.118, 1.813, 22.481], [7.55, 7.513, 22.559], [9.109, 10.473, 26.632], [3.853, 2.371, 24.623], [2.28, 4.856, 21.49], [0.361, 4.899, 24.819], [2.11, 10.472, 26.633], [9.069, 0.866, 23.059], [5.606, 2.414, 26.577], [7.092, 5.753, 21.679], [7.433, 1.895, 22.587], [2.112, 5.222, 26.633], [3.86, 1.12, 26.207], [9.106, 2.414, 26.578], [3.86, 4.898, 24.818], [5.607, 7.664, 26.58], [9.11, 3.785, 25.106], [5.68, 8.553, 22.944], [7.36, 1.121, 26.205], [3.858, 10.147, 24.818], [9.088, 8.781, 22.996], [3.658, 5.052, 16.516], [5.609, 9.035, 25.108], [3.909, 2.125, 22.486], [7.355, 2.374, 24.621], [5.585, 3.436, 22.894], [7.979, 7.519, 19.247], [9.11, 5.223, 26.632], [6.941, 8.296, 20.75], [7.36, 4.9, 24.816], [2.746, 10.011, 15.96], [8.094, 1.461, 15.247], [7.366, 9.334, 15.771], [8.357, 6.793, 15.575], [4.006, 8.76, 21.014], [10.38, 4.824, 18.451], [8.429, 0.01, 16.596], [5.426, 9.797, 18.938], [8.993, 3.422, 18.554], [3.85, 2.63, 14.964], [1.543, 4.035, 18.302], [4.033, 9.56, 17.77], [10.339, 9.651, 19.18], [3.091, 7.847, 18.047], [9.632, 2.369, 20.801], [4.976, 8.453, 16.293], [9.914, 5.042, 16.664], [3.797, 2.712, 18.169], [4.755, 0.649, 16.565], [3.926, 4.938, 13.463], [3.658, 0.8, 14.688], [8.178, 2.011, 19.477], [7.057, 1.977, 13.792], [1.046, 9.094, 15.658], [7.304, 1.103, 17.74], [2.098, 1.11, 22.41], [2.796, 10.387, 18.9], [4.304, 5.814, 21.901], [5.525, 2.124, 17.6], [5.946, 3.502, 16.525], [2.722, 5.92, 19.664], [9.569, 8.293, 20.38], [9.564, 0.758, 18.516], [4.792, 4.433, 15.044], [0.829, 9.264, 17.669], [0.404, 7.368, 15.872], [6.672, 6.985, 17.822], [3.499, 10.188, 13.08], [6.532, 7.473, 16.072], [9.201, 3.514, 23.029], [1.518, 8.306, 20.23], [3.497, 4.549, 18.295], [5.769, 6.051, 15.099]]}, "structure_after_r2SCAN": {"cell_angstrom": [10.5, 10.5, 32.0], "elements": "Si O O Si Si O O O O Si O O O Si O Si O Si O O O O Si O Si Si Si Si O O Si O O O Si Si Si Si O O O O Si O O O Si O O O O O O O O Si O O O O O O O O O Si O Si O Si O Si O O O Hf O O Hf O Hf Hf Hf O O Hf Hf O Hf O O O Hf O Hf O O O O O Hf Hf O O Hf O Hf O O O O O O Hf Hf O O Hf O O O O O Hf O Hf O O O Hf O Hf O O O Hf Hf O O Hf O O O O O O O O Nb Nb O O O O Nb Nb O O O O O O O Nb Nb Nb Nb O O O O Nb O O O O Nb O O O O Nb O O Nb O", "tags": "011110101110101011011100011100110011010010000101001111111101111000100001212211212121211222211211112122212211112111122122121122222212211212112121111111111111111111111111111111111111111111", "positions_angstrom": [[6.169, 8.598, 8.748], [0.795, 0.135, 11.844], [9.695, 3.057, 10.143], [9.995, 10.036, 11.094], [10.096, 5.781, 12.716], [3.147, 6.063, 6.989], [3.148, 5.635, 11.147], [7.966, 6.501, 6.245], [5.546, 8.189, 10.23], [8.315, 8.044, 12.314], [6.479, 3.371, 14.021], [3.481, 0.656, 8.408], [8.277, 2.088, 12.255], [1.668, 5.991, 7.679], [6.769, 8.161, 12.728], [1.436, 3.488, 6.38], [1.889, 8.348, 13.91], [1.439, 1.409, 12.671], [7.749, 8.847, 8.939], [10.681, 5.309, 14.141], [4.93, 1.217, 10.425], [2.263, 8.184, 11.303], [9.06, 3.06, 6.725], [9.16, 4.525, 7.37], [2.323, 1.757, 8.596], [9.481, 3.075, 11.768], [4.429, 5.053, 11.922], [1.966, 6.669, 10.777], [2.502, 4.258, 5.367], [5.231, 5.897, 5.589], [8.908, 7.936, 9.57], [9.141, 4.594, 12.175], [0.892, 1.212, 9.118], [1.892, 6.64, 9.159], [5.607, 7.556, 11.745], [10.144, 5.923, 15.557], [6.396, 6.218, 6.733], [2.963, 8.618, 12.723], [6.425, 4.864, 7.67], [9.197, 1.808, 7.759], [9.278, 7.114, 13.18], [5.918, 7.503, 7.588], [6.14, 3.351, 7.093], [2.119, 2.193, 7.044], [5.834, 2.175, 8.162], [2.976, 2.857, 9.589], [3.899, 4.96, 6.016], [4.297, 7.701, 12.681], [10.445, 3.09, 5.785], [4.702, 3.563, 6.344], [0.958, 6.388, 18.456], [2.811, 1.923, 11.976], [0.638, 6.123, 11.531], [5.439, 4.784, 19.124], [5.746, 5.944, 11.628], [3.872, 2.378, 10.875], [4.785, 3.586, 11.368], [9.185, 0.579, 10.158], [7.493, 2.953, 6.21], [6.573, 2.366, 19.27], [8.272, 7.273, 10.89], [10.218, 8.773, 10.067], [0.334, 2.591, 12.533], [9.209, 6.753, 8.576], [0.376, 6.528, 6.758], [5.028, 0.92, 8.827], [8.944, 9.533, 12.235], [9.854, 1.72, 9.241], [5.696, 10.062, 8.327], [9.309, 6.097, 7.128], [1.32, 4.409, 7.739], [2.326, 7.022, 19.044], [7.698, 9.923, 24.82], [2.188, 6.31, 22.444], [2.445, 2.188, 26.586], [5.949, 3.559, 25.111], [4.077, 3.272, 20.915], [7.766, 0.444, 20.786], [4.2, 6.143, 26.214], [2.466, 3.346, 22.991], [2.448, 3.558, 25.113], [5.957, 4.261, 21.027], [9.448, 8.809, 25.113], [8.981, 8.733, 18.102], [5.951, 4.997, 26.637], [9.355, 4.472, 21.379], [0.608, 7.674, 22.239], [7.697, 7.397, 24.629], [0.7, 6.144, 26.214], [0.696, 7.396, 24.629], [9.448, 7.439, 26.586], [1.886, 1.054, 14.187], [4.052, 7.354, 22.562], [5.95, 10.248, 26.636], [6.046, 9.79, 21.131], [0.754, -0.194, 20.808], [7.77, 3.134, 21.063], [6.062, 0.623, 22.767], [2.446, 7.438, 26.588], [2.391, 8.738, 22.859], [2.448, 8.808, 25.115], [7.7, 6.144, 26.213], [4.193, 7.396, 24.63], [5.698, 0.702, 13.837], [0.699, 0.895, 26.211], [0.698, 9.922, 24.823], [2.818, 9.957, 20.937], [9.75, 6.152, 22.422], [9.172, 5.49, 19.49], [0.77, 4.45, 20.666], [0.695, 2.146, 24.627], [10.348, 10.028, 15.565], [4.478, 0.614, 20.919], [0.452, 1.594, 22.5], [7.888, 7.308, 22.569], [9.448, 10.247, 26.637], [4.192, 2.146, 24.627], [2.611, 4.635, 21.492], [0.7, 4.673, 24.824], [2.449, 10.246, 26.637], [9.411, 0.643, 23.084], [5.946, 2.189, 26.582], [7.441, 5.582, 21.587], [7.791, 1.681, 22.593], [2.451, 4.996, 26.638], [4.199, 0.895, 26.212], [9.446, 2.189, 26.582], [4.199, 4.672, 24.823], [5.946, 7.439, 26.585], [9.449, 3.56, 25.111], [6.011, 8.337, 22.953], [7.699, 0.896, 26.21], [4.198, 9.922, 24.823], [9.423, 8.556, 22.994], [3.89, 4.803, 16.552], [5.948, 8.81, 25.112], [4.239, 1.91, 22.485], [7.694, 2.148, 24.626], [5.916, 3.231, 22.893], [8.287, 7.255, 19.285], [9.45, 4.998, 26.637], [7.294, 8.125, 20.768], [7.7, 4.675, 24.821], [3.001, 9.792, 15.913], [8.252, 1.17, 15.238], [7.723, 9.026, 15.81], [8.635, 6.447, 15.691], [4.34, 8.551, 21.022], [10.746, 4.566, 18.458], [8.73, -0.241, 16.637], [5.708, 9.642, 18.929], [9.345, 3.177, 18.555], [4.033, 2.448, 14.929], [1.894, 3.739, 18.412], [4.324, 9.382, 17.758], [10.657, 9.389, 19.218], [3.404, 7.649, 18.031], [9.949, 2.116, 20.824], [5.301, 8.235, 16.336], [10.379, 4.733, 16.629], [4.138, 2.439, 18.239], [4.997, 0.455, 16.547], [4.083, 4.864, 13.501], [3.804, 0.636, 14.646], [8.507, 1.784, 19.48], [7.218, 1.728, 13.807], [1.286, 8.878, 15.69], [7.603, 0.862, 17.738], [2.431, 0.89, 22.399], [3.065, 10.182, 18.891], [4.644, 5.602, 21.909], [5.847, 1.883, 17.583], [6.169, 3.288, 16.52], [3.075, 5.699, 19.671], [9.91, 8.014, 20.392], [9.859, 0.491, 18.511], [4.986, 4.257, 15.037], [1.115, 9.014, 17.669], [0.667, 7.143, 15.898], [6.94, 6.758, 17.893], [3.577, 10.084, 13.0], [6.824, 7.215, 16.136], [9.533, 3.293, 23.027], [1.857, 8.072, 20.224], [3.836, 4.274, 18.342], [6.026, 5.821, 15.123]]}, "run_times": ["melt and quench of 2 cells with the learned potential PET-MAD, 64 runs (186 atoms): 3,165 to 6,610 s each on 4 vCPUs (AMD EPYC, Intel Xeon).", "r²SCAN relaxation, 128 runs (186 atoms): 113 to 1,153 s each on 16 vCPUs (AMD EPYC, Intel Xeon).", "HSE06 single point, 4 runs (186 atoms): 591 to 1,228 s each on 16 vCPUs (AMD EPYC, Intel Xeon)."]}